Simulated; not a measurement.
{"formula": "Al9CrO12(BO3)2", "space_group": "P1", "property": "magnetic ordering temperature, exchange couplings and magnons", "method": {"name": "r²SCAN+U (U = 1 eV on Cr) fit to collinear orders' energies, with a classical Monte Carlo", "program": "The DFT code and UppASD 6.0.2", "known_error": "On oxides and fluorides with a U it was mostly too low, and came within a quarter of the measured ordering temperature for 7 of 9 in our first test but only 1 of 11 in a second, where it gave 0.1 to 2 times the measured one, and it was far too high for a ferromagnetic iodide."}, "notes": ["These values belong to the calculated collinear order, which may well not be the real one, and another order would have others.", "The couplings are from the energies of collinear orders, with the relaxed crystal held. 14 runs were made, in cells of up to 60 atoms. The k-meshes have 16 to 18 points.", "The model leaves out anisotropy, which can hold a collinear order against a small gain.", "The Curie–Weiss temperature is much rougher than an ordering temperature, and can have the wrong sign where couplings compete.", "A coupling's neighbours are the number of such pairs that an atom of its first site has, on average.", "With the same couplings, quantum spins S would have mean-field and Curie–Weiss temperatures (S + 1)/S times as large as these classical ones.", "With a U the couplings and magnons may still be too strong. Classical spins order too low, which can hide that in the temperature.", "The remaining notes are on the crystal's structure and ground state.", "In our tests on oxides, the gap in r²SCAN with a U missed measured ones by 0.5 eV on average, and was about as often too wide as too narrow.", "r²SCAN+U can choose the wrong magnetic order, or give one to a crystal that really has none."], "caution": "Some of these results are doubtful; see the notes after them.", "values": {"curie_temperature_K": null, "mean_field_temperature_K": null, "curie_weiss_temperature_K": -1.8, "model_keeps_the_order": false, "magnon_bandwidth_meV": null, "mean_spins_with_what_they_induce_μB": {"Cr": 3.0}, "chief_couplings": [{"pair": "Cr–Cr", "distance_Å": 5.72, "neighbours": 2, "J_meV": -0.23}, {"pair": "Cr–Cr", "distance_Å": 7.71, "neighbours": 2, "J_meV": 0.0}, {"pair": "Cr–Cr", "distance_Å": 8.06, "neighbours": 2, "J_meV": -0.01}]}, "structure": {"cell": {"a": 5.722, "b": 7.715, "c": 8.049, "alpha": 90.11, "beta": 110.69, "gamma": 90.12}, "sites": [["Al", "1a", 0, 0, 0], ["Al", "1a", 0.0391, 0.3507, 0.0849], ["Al", "1a", 0.1074, 0.1831, 0.7199], ["Al", "1a", 0.1812, -0.0037, 0.3721], ["Al", "1a", 0.2913, 0.5009, 0.6008], ["Al", "1a", 0.3728, 0.6835, 0.2575], ["Al", "1a", 0.4436, 0.8495, 0.8956], ["Al", "1a", 0.4829, 0.5019, 0.9784], ["Al", "1a", 0.8755, 0.6831, 0.2549], ["Cr", "1a", 0.6043, 0.185, 0.7192], ["B", "1a", 0.7256, 0.9594, 0.4553], ["B", "1a", 0.7537, 0.4642, 0.518], ["O", "1a", 0.0746, 0.8169, 0.1517], ["O", "1a", 0.093, 0.1468, 0.1933], ["O", "1a", 0.1915, 0.9834, 0.8703], ["O", "1a", 0.192, 0.6108, 0.3965], ["O", "1a", 0.2718, 0.1091, 0.5745], ["O", "1a", 0.293, 0.4842, 0.1098], ["O", "1a", 0.3846, 0.6472, 0.7839], ["O", "1a", 0.3991, 0.3193, 0.8266], ["O", "1a", 0.4828, 0.8976, 0.3929], ["O", "1a", 0.5483, 0.7455, 0.1052], ["O", "1a", 0.5729, 0.404, 0.5813], ["O", "1a", 0.6797, 0.9769, 0.8738], ["O", "1a", 0.6931, 0.591, 0.3936], ["O", "1a", 0.7946, 0.0866, 0.5797], ["O", "1a", 0.8058, 0.4834, 0.1051], ["O", "1a", 0.8991, 0.8954, 0.3879], ["O", "1a", 0.9439, 0.2473, 0.8753], ["O", "1a", 0.9935, 0.3991, 0.5836]], "relaxed_in": "r²SCAN+U (U = 1 eV on Cr)", "starting_structure": "a calculated one from the Materials Project"}, "ground_state": {"method": "r²SCAN+U", "program": "dft", "energy_above_hull_meV_per_atom": 7, "magnetic_order": "ferromagnetic", "kind_of_order_is_decided_in_this_method": false}, "notes_on_the_results": {"notes": ["They are fitted to E = −Σ J e·e over pairs of unit vectors, so a positive J favours parallel spins. There are 4 couplings, out to 8.1 Å, which take in those of longer bonds. Of the couplings, 1 is too small to tell from none, and taken as none. The fit misses the energies by 0.00 meV per spin, where those energies span 0.47 meV per spin. One of the orders lies 0.47 meV per spin below the calculated order.", "All of one atom's couplings add up to: Cr −0.47 meV.", "Cooled in UppASD, the model ends in another collinear order, 0.47 meV per spin below this order. In that state the Cr–Cr pairs at 5.72 Å that are parallel in this order have a mean cosine of −1.00, and the Cr–Cr pairs at 8.06 Å that are parallel in this order have a mean cosine of −1.00.", "In a classical Monte Carlo (UppASD) the cooled state orders at 0.40 K, against 1.8 K in mean field. Since that state isn't the collinear order that was calculated, neither of its temperatures is given as a value. In one direction its order has next to no stiffness, since its layers or chains are hardly coupled or since couplings cancel, and a lone layer or chain of such spins never quite orders. So the Monte Carlo's figure is only an estimate: the temperature at which the order spreads across the finite sample that was simulated, or across one of its layers. Whether and where the real crystal orders would depend on its anisotropy and on quantum fluctuations, which are left out.", "The remaining notes are on the crystal's structure and ground state.", "The magnetic order is undecided, since the lowest states are too close to rank with confidence.", "The gap depends on the order: in r²SCAN+U and on the same k-points, another state, with opposed spins and no net moment, has a gap that is 0.10 eV wider."]}, "run_times": {"this_property": ["r²SCAN+U single point, 14 runs (60 atoms, spin-polarised): from 22 s (16 k-points) to 39 s (18 k-points) on 16 vCPUs (AMD EPYC), summing to 6.8 min.", "UppASD, classical Heisenberg Monte Carlo temperature scan with the model's ground state (1 spin and 3 couplings per cell, supercells of some thousands of spins): 20 s on 16 vCPUs (Intel Xeon).", "Together these used 1.9 vCPU-hours."]}}